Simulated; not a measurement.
{"formula": "C18H16Ge", "space_group": "C2/c", "property": "spin–orbit splittings at the band edges", "method": {"name": "r²SCAN with spin–orbit coupling", "program": "dft", "known_error": "In our tests on 11 semiconductors with no atom heavier than tellurium, r²SCAN's split-off energies were typically 5% under the measured ones (in Carrier and Wei, arXiv:cond-mat/0403409), while its gaps are usually too narrow, and its spin splittings have had only one test against measurement (Sakano et al., arXiv:1205.3005)."}, "notes": ["The bands, and so the gap, were made self-consistent with spin–orbit coupling, with no atom moved.", "The crystal has an inversion, which with time reversal keeps every level twofold, so no band's spins are split.", "Coordinates of k are in the reciprocal axes of the conventional cell.", "The remaining notes are on the crystal's structure and ground state.", "In a crystal of molecules, the gap in r²SCAN+rVV10 was typically 35 to 45% narrower than by G₀W₀ in our tests."], "values": {"r²SCAN_gap_without_the_coupling_eV": 3.72, "r²SCAN_gap_with_the_coupling_eV": 3.72, "valence_top_at": "Γ", "conduction_bottom_at": "near k = (0.67, 0.25, −0.17)", "valence_spin_splitting_meV": 0, "valence_spin_splitting_coefficient_α_eV_Å": 0, "conduction_spin_splitting_meV": 0, "conduction_spin_splitting_coefficient_α_eV_Å": 0}, "structure": {"cell": {"a": 16.005, "b": 9.362, "c": 10.882, "beta": 118.17}, "sites": [["Ge", "4e", 0, 0.2413, 0.25], ["C", "8f", 0.0442, 0.3525, 0.1423], ["C", "8f", 0.0981, 0.1199, 0.3771], ["C", "8f", 0.1254, 0.317, 0.8549], ["C", "8f", 0.1349, 0.2713, 0.7404], ["C", "8f", 0.1609, 0.0463, 0.4638], ["C", "8f", 0.1911, 0.4095, 0.9519], ["C", "8f", 0.2104, 0.32, 0.722], ["C", "8f", 0.2236, 0.0869, 0.182], ["C", "8f", 0.2319, 0.0423, 0.0651], ["H", "8f", 0.0133, 0.4212, 0.4291], ["H", "8f", 0.065, 0.2806, 0.0826], ["H", "8f", 0.0669, 0.2788, 0.8697], ["H", "8f", 0.0843, 0.197, 0.666], ["H", "8f", 0.1048, 0.4179, 0.2107], ["H", "8f", 0.1649, 0.0488, 0.1965], ["H", "8f", 0.185, 0.4423, 0.0428], ["H", "8f", 0.2182, 0.2851, 0.6329]], "relaxed_in": "r²SCAN+rVV10", "starting_structure": "a measured one from the Crystallography Open Database"}, "ground_state": {"method": "r²SCAN+rVV10", "program": "dft", "energy_above_hull_meV_per_atom": 250, "magnetic_order": "none"}, "notes_on_the_results": {"notes": ["Without the coupling, neither edge is a threefold level that lies clear of the other bands, so no split-off energy is given."]}, "run_times": {"this_property": ["r²SCAN single point, 2 runs (70 atoms): 14 s (16 k-points) and 18 s (60 k-points) on 16 vCPUs (Intel Xeon).", "r²SCAN single point with band energies, 2 runs (70 atoms, 16 k-points): 26 s (bands at 20 k-points) and 38 s (bands at 52 k-points) on 16 vCPUs (Intel Xeon).", "r²SCAN+SOC single point with band energies (70 atoms, 16 k-points, with a search for the band edges over many further k-points): 17 s on 16 vCPUs (AMD EPYC).", "Together these used 30 vCPU-minutes."]}}